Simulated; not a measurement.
{"formula": "BaCu2Bi2", "space_group": "P4/nmm", "property": "orbital make-up of the electronic states", "method": {"name": "r²SCAN+rVV10, with Löwdin's projections of the states", "program": "our DFT code", "known_error": "In our tests on 61 crystals, our DFT code and VASP agreed within 0.05 eV on a centre and 1 point on a share nine times in ten, but another choice of orbitals often changes a share by 10 to 60% of itself, and typically moves a centre by 0.1 eV, or by 0.3 for an early metal's d and 0.7 for a metal's p."}, "notes": ["Our DFT code projects the states on free atoms' orbitals, made orthogonal by Löwdin's method, and our own script averages over energy, so counts and shares are approximate.", "A shell's centre is the mean energy of the middle 80% of its filled states, over all its element's atoms, and its marks are the means around their 10% and 90% points. Its count includes its share of the bonds, so a formally empty shell has one too.", "Energies are from the Fermi level, and states are counted down to −12 eV, or −17 for Ba 5p, Bi 6s and Bi 6p. A shell may have gaps between its marks, so its centre is a mean and needn't be a level. Weight in a distant band can pull a mark far out, and the centre too.", "Densities of states are of both spins, and are converged to about 5%, except beside narrow peaks and in dips. Those at the Fermi level are averaged over about 0.1 eV, so beside a steep edge they take in its tail.", "The rest of the states lies in shells that aren't named, such as most elements' outer s, or in no orbital, as between the atoms. Most metals' empty p shells aren't projected on, so their neighbours' counts and shares take in part of that weight.", "The empty d shell of Ba is projected on for the shares, and not for the counts.", "The d shell of Ba is wide enough to take in part of the neighbours' states, so its weight at the Fermi level can be too high.", "These states are calculated without spin–orbit coupling, which would split Ba 5p and Bi 6p."], "caution": "The crystal's structure or ground state is in some doubt; see the notes after the results.", "structure": {"origin_choice": 2, "cell": {"a": 4.81, "c": 10.871}, "sites": [["Ba", "2c", 0.25, 0.25, 0.2371], ["Cu", "2a", 0.75, 0.25, 0], ["Cu", "2c", 0.25, 0.25, 0.6288], ["Bi", "2b", 0.75, 0.25, 0.5], ["Bi", "2c", 0.25, 0.25, 0.8753]], "relaxed_in": "r²SCAN+rVV10", "starting_structure": "a calculated one from the Open Quantum Materials Database"}, "values": {"filled_shells": {"Ba 5p": {"electrons_per_atom": 6.0, "centre_eV": -13.77, "lower_mark_eV": -14.0, "upper_mark_eV": -13.0}, "Cu 3d": {"electrons_per_atom": 9.8, "centre_eV": -2.86, "lower_mark_eV": -3.6, "upper_mark_eV": -2.0}, "Bi 6s": {"electrons_per_atom": 1.8, "centre_eV": -11.05, "lower_mark_eV": -12.4, "upper_mark_eV": -6.4}, "Bi 6p": {"electrons_per_atom": 4.1, "centre_eV": -2.78, "lower_mark_eV": -5.3, "upper_mark_eV": -0.6}}, "states_at_the_fermi_level_per_eV_per_atom": 0.31, "mean_states_per_eV_per_atom_in_ranges_from_the_fermi_level": {"−1.5 to 0 eV": 0.52, "−0.3 to 0 eV": 0.41, "0 to 0.3 eV": 0.28, "0 to 1.5 eV": 0.19}, "shares_at_the_fermi_level_percent": {"Bi 6p": 60, "Cu 3d": 17, "Ba 5d": 13, "Bi 6s": 3, "the rest": 7}, "states_at_the_fermi_level_per_eV_per_atom_of_its_element": {"Ba 5d": 0.2, "Cu 3d": 0.13, "Bi 6s": 0.024, "Bi 6p": 0.47}}, "ground_state": {"method": "r²SCAN+rVV10", "program": "our DFT code", "energy_above_hull_meV_per_atom": 92, "magnetic_order": "none"}, "notes_on_the_results": {"notes": ["Within 1.5 eV of the Fermi level the density of states, per eV and atom and averaged over about 0.1 eV, is highest (0.70) at −1.35 eV. Within 1.5 eV of the Fermi level it is lowest (0.097) at +0.85 eV.", "The remaining notes are on the crystal's structure and ground state.", "Learned potentials relaxed some other structures of this formula and put them higher, and DFT didn't calculate them, so one may still be lower."]}, "run_times": {"this_property": ["Our DFT code, r²SCAN+rVV10 single point with density of states, 2 runs (10 atoms, 256 k-points, 1,176-point k-mesh for the density of states): 25 to 27 s each on 16 vCPUs (AMD EPYC).", "Of these, the runs added for the analysis of the shells (methods run: r²SCAN+rVV10) used 6.7 vCPU-minutes.", "Of these, the runs added for the analysis of the Fermi level (methods run: r²SCAN+rVV10) used 7.2 vCPU-minutes.", "A calculation may also rest on runs that weren't added for it."]}}